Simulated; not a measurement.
{"formula": "Ba3Pt", "space_group": "Cmcm", "property": "one free layer's structure and bands, and the energy to peel it off the crystal", "method": {"name": "r²SCAN+rVV10", "program": "dft", "known_error": "In our tests its exfoliation energies lay within the wide scatter of measurements for three crystals and 35% under the one measurement for a fourth, and of gapless layers only graphene has been compared, whose work function it put 0.3 eV too low."}, "notes": ["The layer's values leave out spin–orbit coupling.", "The layer was relaxed with about 14 Å of vacuum between its images, keeping its symmetry, and wasn't tested for distortions or unstable vibrations. Its cell is converged to about 0.3% by its stress, with any steps made between relaxations in fixed cells.", "The space group and the ground state are the bulk crystal's, as are the sizes of the errors in the later notes, though their warnings about the method hold for the layer too."], "caution": "Some of these results are doubtful; see the notes after them.", "values": {"exfoliation_energy_meV_per_Å2": 44.0, "exfoliation_energy_meV_per_atom": 259, "layer_band_gap_eV": 0.0, "layer_states_at_fermi_level_per_eV_per_atom": 0.67, "layer_work_function_eV": 2.63, "layer_magnetic_order": "none", "layer_thickness_between_outermost_nuclei_Å": 4.58, "layer_strain_when_freed_percent": {"least": -0.8, "greatest": 2.7}, "layer_spacing_in_the_crystal_Å": 7.39, "shortest_contact_between_layers_Å": 4.61}, "structure": {"free_layer": {"layer_group_in_its_standard_setting": "pmmn", "cell": {"a": 4.34, "b": 11.036, "gamma": 90.0}, "columns": ["element", "x", "y", "height_Å"], "atoms": [["Ba", 0.75, 0.25, -2.288], ["Ba", 0.25, 0.5778, -1.447], ["Ba", 0.25, 0.9222, -1.447], ["Ba", 0.75, 0.0778, 1.447], ["Ba", 0.75, 0.4222, 1.447], ["Ba", 0.25, 0.75, 2.288], ["Pt", 0.25, 0.25, -0.126], ["Pt", 0.75, 0.75, 0.126]], "relaxed_in": "r²SCAN+rVV10"}, "bulk_crystal": {"cell": {"a": 4.375, "b": 14.786, "c": 10.746}, "sites": [["Ba", "4c", 0, 0.093, 0.25], ["Ba", "8f", 0, 0.3497, 0.075], ["Pt", "4c", 0, 0.7404, 0.25]], "relaxed_in": "r²SCAN+rVV10", "starting_structure": "a calculated one from the Open Quantum Materials Database"}}, "ground_state": {"method": "r²SCAN+rVV10", "program": "dft", "energy_above_hull_meV_per_atom": 63, "magnetic_order": "none"}, "notes_on_the_results": {"notes": ["Those differ slightly, which adds to the error of any difference between the runs, and can by itself fail a check.", "The shortest contact between the crystal's layers is Ba–Ba, which may be partly a chemical bond, unlike those in the van der Waals crystals of our tests.", "The remaining notes are on the crystal's structure and ground state.", "The crystal lies 63 meV per atom above another structure of this formula, one from our own calculations in space group R-3."]}, "run_times": {"this_property": ["r²SCAN+rVV10 single point, 7 runs (8 atoms, 702 k-points): 28 to 70 s each on 16 vCPUs (Intel Xeon), summing to 5.1 min.", "r²SCAN+rVV10 single point, 2 runs (8 atoms, cell with vacuum): 76 s (65 k-points) and 90 s (78 k-points) on 4 vCPUs (Intel Xeon).", "r²SCAN+rVV10 single point, 2 runs (8 atoms, 78 k-points, spin-polarised, cell with vacuum): 1.7 to 2.1 min each on 16 vCPUs (Intel Xeon).", "r²SCAN+rVV10 relaxation in a fixed cell, 5 runs (8 atoms, 78 k-points, cell with vacuum): from 64 s (3 steps) to 2.1 min (5 steps) on 16 vCPUs (Intel Xeon), summing to 6.8 min.", "r²SCAN+rVV10 single point with band energies (8 atoms, 65 k-points, bands at 84 k-points, cell with vacuum): 53 s on 16 vCPUs (Intel Xeon).", "Together these used 4.6 vCPU-hours."]}}